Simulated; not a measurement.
{"formula": "Sr2AuScO6", "space_group": "Fm-3m", "property": "effective masses", "method": {"name": "r²SCAN without spin–orbit coupling or phonons, as the bare bands' conductivity masses, averaged over each edge's carriers at 300 K", "program": "The DFT code and BoltzTraP2 26.3.1", "known_error": "We have no test on the edges of a gap that may lie between d levels, whose masses depend strongly on the functional."}, "notes": ["The distance to the next band is the least at one k-point, among the states within 0.1 eV of the edge.", "Spin–orbit coupling on its heavy atoms can change the masses markedly.", "The remaining notes are on the crystal's structure and ground state.", "In our tests on compounds of Rh, Ir, Pd, Pt or Au with oxygen or a halogen, the gap in r²SCAN was typically 30 to 50% narrower than HSE06's, which may itself be too wide."], "caution": "Some of these results are doubtful; see the notes after them.", "values": {"electron_mass_mₑ": 0.58, "electron_density_of_states_mass_mₑ": 4.8, "effective_density_of_conduction_states_at_300_K_per_cm3": 2.6e+20, "conduction_bottom_at": "X", "distance_to_the_next_conduction_band_eV": 0.0, "hole_mass_mₑ": 2.8, "hole_density_of_states_mass_mₑ": 12, "effective_density_of_valence_states_at_300_K_per_cm3": 1e+21, "valence_top_at": "X", "distance_to_the_next_valence_band_eV": 0.0}, "structure": {"cell": {"a": 8.029}, "sites": [["Sr", "8c", 0.25, 0.25, 0.25], ["Au", "4a", 0, 0, 0], ["Sc", "4b", 0.5, 0.5, 0.5], ["O", "24e", 0.2453, 0, 0]], "relaxed_in": "r²SCAN", "starting_structure": "a calculated one from the Alexandria database"}, "ground_state": {"method": "r²SCAN", "program": "dft", "energy_above_hull_meV_per_atom": 36, "magnetic_order": "none"}, "notes_on_the_results": {"notes": ["Two bands meet at the valence top, to within 5 meV.", "With spin–orbit coupling the conduction bottom is at Γ, so the electrons' masses may differ from these."]}, "run_times": {"this_property": ["r²SCAN single point with band energies, 3 runs (10 atoms, 4×4×4 k-mesh): from 7 s (bands at 1 k-point) to 21 s (bands at 133 k-points) on 4 vCPUs (Intel Xeon), summing to 37 s.", "r²SCAN single point with band energies, 4 runs (10 atoms, 4×4×4 k-mesh): from 9 s (bands at 244 k-points) to 14 s (bands at 320 k-points) on 16 vCPUs (Intel Xeon), summing to 47 s.", "BoltzTraP2, band interpolation and Boltzmann transport (10 atoms, 7 bands, 606 irreducible k-points): 30 s on 4 vCPUs (AMD EPYC).", "Together these used 17 vCPU-minutes."]}}